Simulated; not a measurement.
{"formula": "Cs2PdI2Br4", "space_group": "I4/mmm", "property": "Seebeck coefficient against doping and temperature", "of": {"carriers": "holes"}, "method": {"name": "Boltzmann equation at a constant relaxation time, on r²SCAN's bands with spin–orbit coupling and without rVV10", "program": "The DFT code and BoltzTraP2 26.3.1", "known_error": "In our tests on 18 doped crystals with gaps under 1 eV in r²SCAN, it missed 76 measured coefficients by 24 μV/K in the median, and nine in ten by under 100."}, "notes": ["The undoped values hang on the gap, and the coefficient above all on the assumption that electrons and holes have the same relaxation time. At 300 K they hold only for a perfect crystal, since a real one's defects can outnumber so few carriers.", "Each mass is that of one parabolic band with as many holes and the same conductivity or Seebeck coefficient. Those are of the holes alone, and count the undoped crystal's own among them.", "The values without an axis are for grains of all orientations side by side.", "While one sign of carrier conducts, the coefficient depends on how the relaxation time changes with energy, and not on its length. The second set of values has scattering in proportion to the density of states, which in doped crystals missed measurements by more, nearly always falling short, and sometimes had the wrong sign.", "Doping only moves the Fermi level in the static crystal's bands, which is crude at 10²¹ per cm³. Phonon drag and polarons are left out, and whether the crystal can be so doped or so heated isn't calculated.", "The remaining notes are on the crystal's structure and ground state.", "With spin–orbit coupling a gap in r²SCAN+rVV10 is usually too narrow, so it needn't be nearer the real one than the gap without."], "caution": "Some of these results are doubtful; see the notes after them.", "structure": {"cell": {"a": 8.414, "c": 8.889}, "sites": [["Cs", "4d", 0, 0.5, 0.25], ["Pd", "2a", 0, 0, 0], ["I", "4e", 0, 0, 0.3382], ["Br", "8h", 0.2066, 0.2066, 0]], "relaxed_in": "r²SCAN+rVV10", "starting_structure": "a measured one from the Crystallography Open Database"}, "values": {"net_doping_per_cm3": [1e+18, 1e+19, 1e+20, 1e+21], "seebeck_coefficient_microvolt_per_K": {"300 K": [522, 327, 160, 58], "600 K": [-250, 380, 259, 102], "900 K": [-306, -207, 263, 138]}, "seebeck_coefficient_with_scattering_by_density_of_states_microvolt_per_K": {"300 K": [449, 255, 84, 27], "600 K": [-396, 183, 169, 50], "900 K": [-312, -305, 98, 89]}, "seebeck_coefficient_by_axis_microvolt_per_K": {"a": {"300 K": [516, 321, 154, 56], "600 K": [349, 431, 251, 90], "900 K": [169, 291, 293, 114]}, "c": {"300 K": [530, 336, 168, 59], "600 K": [-397, 326, 269, 114], "900 K": [-362, -312, 235, 159]}}, "conductivity_over_relaxation_time_1e18_per_ohm_m_s": {"300 K": [0.022, 0.22, 2.0, 15], "600 K": [0.099, 0.19, 1.7, 13], "900 K": [1.1, 0.8, 1.5, 12]}, "conductivity_over_relaxation_time_by_axis_1e18_per_ohm_m_s": {"a": {"300 K": [0.019, 0.19, 1.7, 12], "600 K": [0.029, 0.15, 1.4, 10], "900 K": [0.17, 0.21, 1.1, 8.2]}, "c": {"300 K": [0.029, 0.28, 2.7, 22], "600 K": [0.24, 0.28, 2.4, 20], "900 K": [2.9, 2.0, 2.4, 18]}}, "undoped_seebeck_coefficient_microvolt_per_K": {"300 K": -646, "600 K": -397, "900 K": -313}, "undoped_seebeck_coefficient_with_scattering_by_density_of_states_microvolt_per_K": {"300 K": -757, "600 K": -420, "900 K": -310}, "undoped_seebeck_coefficient_by_axis_microvolt_per_K": {"a": {"300 K": 143, "600 K": 146, "900 K": 150}, "c": {"300 K": -778, "600 K": -472, "900 K": -364}}, "undoped_conductivity_over_relaxation_time_1e18_per_ohm_m_s": {"300 K": 0.00058, "600 K": 0.13, "900 K": 1.1}, "undoped_conductivity_over_relaxation_time_by_axis_1e18_per_ohm_m_s": {"a": {"300 K": 0.00013, "600 K": 0.024, "900 K": 0.17}, "c": {"300 K": 0.0015, "600 K": 0.35, "900 K": 3.0}}, "undoped_carriers_of_each_sign_per_cm3": {"300 K": 3600000000000000.0, "600 K": 9.5e+17, "900 K": 8.9e+18}, "fermi_level_below_the_valence_band_top_eV": {"300 K": [-0.09, -0.03, 0.05, 0.19], "600 K": [-0.23, -0.13, 0.0, 0.18], "900 K": [-0.27, -0.23, -0.08, 0.14]}, "conductivity_mass_in_electron_masses": {"300 K": [1.3, 1.3, 1.4, 1.8], "600 K": [1.6, 1.6, 1.6, 2.1], "900 K": [1.9, 1.9, 2.0, 2.4]}, "seebeck_mass_in_electron_masses": {"300 K": [1.2, 1.3, 1.4, 1.9], "600 K": [1.6, 1.6, 1.7, 1.8], "900 K": [1.8, 1.8, 1.8, 1.8]}, "highest_power_factor_over_relaxation_time_1e10_W_per_m_K2_s": {"300 K": 7.0, "600 K": 16, "900 K": 23}, "doping_at_that_power_factor_per_cm3": {"300 K": 4e+20, "600 K": 5e+20, "900 K": 7e+20}, "seebeck_coefficient_at_that_power_factor_microvolt_per_K": {"300 K": 95, "600 K": 149, "900 K": 165}, "with_a_coefficient_of_at_least_100_microvolt_per_K": {"highest_power_factor_over_relaxation_time_1e10_W_per_m_K2_s": {"300 K": 6.9}, "doping_at_that_power_factor_per_cm3": {"300 K": 4e+20}, "seebeck_coefficient_at_that_power_factor_microvolt_per_K": {"300 K": 101}}, "gap_of_these_bands_eV": 0.44}, "ground_state": {"method": "r²SCAN+rVV10", "program": "dft", "energy_above_hull_meV_per_atom": 0, "magnetic_order": "none"}, "notes_on_the_results": {"notes": ["The undoped crystal's own electrons and holes change the coefficient by 10 μV/K or more up to 10¹⁹ per cm³ at 600 K and up to 10²⁰ at 900 K, and the second set's often at heavier doping and lower temperature too. Those values, of which some even have their sign reversed, hang on the gap, and on giving electrons and holes the same relaxation time. r²SCAN usually makes a gap too narrow. HSE06 gives these bands a gap of 1.02 eV.", "The bands have a gap of 0.44 eV, against a gap of 0.65 eV without spin–orbit coupling.", "Within 0.3 eV of their top, the valence bands have maxima at Γ (one valley) and at Γ (one valley, 0.26 eV lower).", "The sums count the calculated bands' states within 1.2 eV of the band edges, with BoltzTraP2's limit on the Fermi function's argument (fd._FD_XMAX) set to 60. For the second set, our script finds the mean squared velocity at each energy in bins of 0.005 meV, on up to eight randomly shifted k-meshes.", "BoltzTraP2 interpolated the bands from 194 k-points that symmetry leaves distinct, and misses further points near the edges by about 1 meV. As a check, the sums were repeated with those further points in the interpolation, with other random shifts. That changes the given tables of Seebeck coefficients and conductivities by 1% or less, with a coefficient's size taken as at least 86 μV/K and at most 500.", "The highest power factor is sought among the dopings of 10¹⁷ to 10²¹ per cm³ that give the coefficient the carriers' own sign, and leave the Fermi level within 0.5 eV of the gap. At 300 K its coefficient is under 100 μV/K in size, so the carriers' own conduction of heat would leave a poor thermoelectric.", "The remaining notes are on the crystal's structure and ground state.", "In our tests on compounds of Rh, Ir, Pd, Pt or Au with oxygen or a halogen, so narrow a gap in r²SCAN+rVV10 was typically 45 to 65% narrower than HSE06's, which may itself be too wide."]}, "run_times": {"this_property": ["r²SCAN single point, 2 runs (9 atoms): 5 s (3×3×3 k-mesh) and 8 s (5×5×5 k-mesh) on 4 vCPUs (AMD EPYC).", "r²SCAN single point with band energies, 2 runs (9 atoms, 72 k-points): 9 s (bands at 10 k-points) and 20 s (bands at 57 k-points) on 4 vCPUs (AMD EPYC).", "r²SCAN+SOC single point with band energies, 4 runs (9 atoms, 4×4×4 k-mesh): from 14 s (bands at 18 k-points) to 31 s (bands at 89 k-points) on 16 vCPUs (AMD EPYC), summing to 92 s.", "BoltzTraP2, band interpolation and Boltzmann transport, 2 runs (9 atoms, 8 bands): 11 s (226 irreducible k-points) and 13 s (194 irreducible k-points) on 4 vCPUs (AMD EPYC).", "BoltzTraP2, band interpolation and search for valleys (9 atoms, 8 bands, 194 irreducible k-points): 5 s on 4 vCPUs (AMD EPYC).", "Together these used 29 vCPU-minutes."]}}